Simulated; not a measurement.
{"formula": "DyMoO4Cl", "space_group": "C2/m", "property": "lattice thermal conductivity", "of": {"temperature_K": 300}, "method": {"name": "the phonons' Boltzmann equation with three-phonon, four-phonon and isotope scattering, and wave-like tunnelling between branches, on forces from r²SCAN", "program": "Our DFT code, phono3py 4.13 and FourPhonon 1.3, with our own scripts for the force constants", "known_error": "In our test of r²SCAN near 300 K on 7 crystals with such strongly damped phonons, it was typically a factor of 1.4 from the measured value, and mostly too low."}, "notes": ["The crystal is taken as perfectly ordered, and any mixing of its elements on one kind of site, as in a solid solution, would usually lower the conductivity, and greatly if their masses differ widely.", "The conductivity is a mean over directions, for the perfect lattice as it is at 0 K, whether or not that survives to this temperature.", "The force constants were fitted to the forces in 100 randomly displaced supercells, with Born charges found by perturbation theory in our DFT code with r²SCAN.", "The strongest bonds set the cubic forces' share, which says little of a loosely held atom.", "The carriers' medians are weighted by the heat that each mode carries, and that of the free path needn't be the product of the other two. These medians follow whichever modes still carry the heat, so more scattering can raise them.", "Branches are counted from the lowest at each wavevector.", "The phonons' mesh has 630 wavevectors, and a listed mode's share of the heat is that of all its equivalent wavevectors together. The modes nearest Γ also stand for the longer waves that the mesh misses, so their shares, and those of the lowest frequencies, depend on the mesh. The four-phonon rates are sampled at random, so the lifetime and share of a mode that is scattered mostly that way can be far off.", "Tunnelling between branches is in the conductivity, and is left out of the shares of the heat and of the medians.", "The 4f levels of Dy, which scatter phonons and hold heat in a real crystal, are left out.", "Wavevectors q are in the reciprocal axes of the conventional cell.", "Our tests of these vibrations against measurement had no crystal with a partly filled 4f shell in the core.", "The remaining notes are on the crystal's structure and ground state.", "Dy is calculated as trivalent, with its 4f electrons held in the core, so their moment and levels are left out. Its PAW file is pslibrary's, regenerated with an added f projector that was set by agreement with VASP.", "The gap in r²SCAN is usually too narrow, but the 4f levels that are left out, above all Pr's and Tb's, can really lie inside a wide gap, and make the real one narrower still."], "caution": "Some of these results are doubtful; see the notes after them.", "values": {"conductivity_W_per_m_K": 2.0, "conductivity_by_axis_W_per_m_K": {"a": 1.9, "b": 1.8, "c": 2.2}, "principal_conductivities_W_per_m_K": [1.8, 1.9, 2.4], "isotopically_pure_conductivity_W_per_m_K": 2.0, "conductivity_in_100_nm_grains_W_per_m_K": 1.7, "conductivity_by_axis_within_one_100_nm_grain_W_per_m_K": {"a": 1.6, "b": 1.5, "c": 1.9}, "frequency_below_which_heat_is_carried_in_100_nm_grains_cm-1": {"50%": 52, "90%": 228}, "percent_of_heat_by_the_lowest_three_branches_in_100_nm_grains": 66, "lattice_thermal_diffusivity_mm2_per_s": 1.1, "isochoric_heat_capacity_MJ_per_m3_K": 1.9, "heat_carriers": {"median_free_path_nm": 15, "median_speed_km_per_s": 2.6, "median_lifetime_ps": 4.5, "percent_of_heat_capacity_that_carries_half_the_heat": 1.2}, "frequency_below_which_heat_is_carried_cm-1": {"50%": 45, "90%": 199}, "percent_of_heat_by_frequency_cm-1": {"0 to 50": 57, "50 to 100": 23, "100 to 150": 6, "150 to 200": 4, "200 to 250": 3, "250 to 300": 1, "300 to 350": 2, "over 350": 4}, "percent_of_heat_by_branch": {"1": 25, "2": 33, "3": 14, "4": 3, "5": 3, "6": 1, "7 to 42": 21}, "modes_that_carry_the_most_heat": [{"branch": 2, "at": "q = (0, 0, 1/9)", "equivalent_wavevectors": 2, "frequency_cm-1": 15, "speed_km_per_s": 2.9, "lifetime_ps": 55, "percent_of_heat": 2.3}, {"branch": 2, "at": "q = (1/5, 0, 0)", "equivalent_wavevectors": 2, "frequency_cm-1": 18, "speed_km_per_s": 2.6, "lifetime_ps": 47, "percent_of_heat": 2.0}, {"branch": 2, "at": "q = (0, 1/7, 1/9)", "equivalent_wavevectors": 4, "frequency_cm-1": 28, "speed_km_per_s": 3.8, "lifetime_ps": 14, "percent_of_heat": 2.0}, {"branch": 3, "at": "q = (0, 1/7, 0)", "equivalent_wavevectors": 2, "frequency_cm-1": 37, "speed_km_per_s": 5.2, "lifetime_ps": 10, "percent_of_heat": 1.8}, {"branch": 3, "at": "q = (1/5, 0, 0)", "equivalent_wavevectors": 2, "frequency_cm-1": 39, "speed_km_per_s": 5.5, "lifetime_ps": 9.0, "percent_of_heat": 1.7}, {"branch": 2, "at": "q = (1/5, 1/7, −1/9)", "equivalent_wavevectors": 4, "frequency_cm-1": 33, "speed_km_per_s": 3.3, "lifetime_ps": 15, "percent_of_heat": 1.6}, {"branch": 3, "at": "q = (0, 0, 1/9)", "equivalent_wavevectors": 2, "frequency_cm-1": 29, "speed_km_per_s": 5.0, "lifetime_ps": 12, "percent_of_heat": 1.6}, {"branch": 2, "at": "q = (1/5, 1/7, 0)", "equivalent_wavevectors": 4, "frequency_cm-1": 33, "speed_km_per_s": 3.4, "lifetime_ps": 13, "percent_of_heat": 1.5}], "heat_capacity_weighted_anharmonic_linewidth_percent_of_frequency": 4.3, "cubic_forces_at_classical_thermal_displacements_percent_of_harmonic": 14, "four_phonon_percent_of_heat_carrying_phonons_scattering": 21, "tunnelling_percent_of_conductivity": 17}, "structure": {"cell": {"a": 10.223, "b": 7.224, "c": 6.82, "beta": 107.25}, "sites": [["Dy", "4i", 0.2229, 0, 0.1105], ["Mo", "4i", 0.3625, 0, 0.7315], ["O", "4i", 0.2953, 0, 0.4654], ["O", "4i", 0.4584, 0, 0.2007], ["O", "8j", 0.1997, 0.3106, 0.1529], ["Cl", "4i", 0.0092, 0, 0.7636]], "relaxed_in": "r²SCAN", "starting_structure": "a calculated one from the Materials Project"}, "ground_state": {"method": "r²SCAN", "program": "our DFT code", "energy_above_hull_meV_per_atom": 0, "magnetic_order_without_4f_moments": "none"}, "notes_on_the_results": {"notes": ["The direction of the lowest principal value lies along b.", "The conductivity would be 27% higher without four-phonon scattering, and unchanged in the relaxation-time approximation.", "Our own correction for the longest sound waves, which phono3py's mesh samples poorly, gives 9% of the conductivity.", "The grains' walls are taken to scatter every phonon. The conductivity in grains includes 0.34 W/(m K) of tunnelling, which was calculated again with the walls' scattering added to the modes' widths. The values by axis within one grain include tunnelling.", "Tunnelling isn't calculated again for the mean values without four-phonon scattering and with one isotope of each element, but is held at 0.33 W/(m K).", "By the fitted force constants, the lowest optical mode at Γ is 54 cm⁻¹, moving the atoms mostly along b, with 80% of its kinetic energy on Cl and 10% on Dy; and the lowest mode of the waves that double the cell, at q = (0, 0, 1/2), is 33 cm⁻¹, moving the atoms mostly along b, with 44% of its kinetic energy on Dy, 24% on Cl, 18% on Mo and 15% on O. Under 40 cm⁻¹ the fit can be off by tens of cm⁻¹, and can hide a weak instability. A mode can be low because its atoms are heavy, so these shares needn't show which atom is held most loosely.", "At 300 K its phonons are strongly damped. Heat then also shifts their frequencies, which is left out, and can change the value by a third or more.", "A separate calculation of its harmonic spectrum, by frozen waves, found no imaginary mode at its own wavevectors."]}, "run_times": {"this_property": ["Drawing of randomly displaced supercells: 2 s on 4 vCPUs (AMD EPYC).", "Our DFT code, r²SCAN single point, 56 runs: from 7 s (70 atoms, 4 k-points) to 18 s (70 atoms, 9 k-points) on 16 vCPUs (AMD EPYC), summing to 10 min.", "Our DFT code, r²SCAN single point, 48 runs: from 15 s (42 atoms, 4 k-points) to 31 s (42 atoms, 2×2×2 k-mesh) on 4 vCPUs (AMD EPYC), summing to 18 min.", "Our DFT code, r²SCAN DFPT permittivity and Born charges with their ground state (14 atoms, 48 k-points): 77 s on 16 vCPUs (AMD EPYC).", "phono3py and FourPhonon, phonon Boltzmann transport with three-phonon scattering and randomly sampled four-phonon processes, after a fit of force constants to given forces (14 atoms, 630 three-phonon q-points): 8.7 min on 16 vCPUs (Intel Xeon).", "Together these used 6.6 vCPU-hours."]}}